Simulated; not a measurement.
{"formula": "CaEu2AsBr3", "space_group": "P4/mmm", "property": "band gap", "method": {"name": "HSE06, without phonons or spin–orbit coupling", "program": "our DFT code", "known_error": "In our tests on three rock-salt chalcogenides of divalent europium, HSE06's gap was 1 to 1.5 eV narrower than the measured one, and we have no test on its other compounds."}, "notes": ["With divalent europium this gap depends on the code: VASP's is usually about 0.3 eV narrower than our DFT code's.", "HSE06 with spin–orbit coupling isn't set up here for magnets.", "The remaining notes are on the crystal's structure and ground state.", "r²SCAN can make the volume of a compound of divalent Eu 5% too small."], "caution": "The crystal's structure or ground state is in some doubt; see the notes after the results.", "structure": {"cell": {"a": 6.041, "c": 6.001}, "sites": [["Ca", "1a", 0, 0, 0], ["Eu", "2e", 0, 0.5, 0.5], ["As", "1b", 0, 0, 0.5], ["Br", "1d", 0.5, 0.5, 0.5], ["Br", "2f", 0, 0.5, 0]], "relaxed_in": "r²SCAN+rVV10", "starting_structure": "a calculated one from the Open Quantum Materials Database"}, "values": {"band_gap_eV": 0.91, "gap_type": "direct", "valence_top_at": "Γ", "conduction_bottom_at": "Γ", "least_direct_gap_eV": 0.91, "band_gap_with_spin_orbit_eV": null}, "ground_state": {"method": "r²SCAN+rVV10", "program": "our DFT code", "energy_above_hull_meV_per_atom": 17, "band_gap_eV": 0.0, "magnetic_order": "ferromagnetic", "kind_of_order_is_decided_in_this_method": false}, "notes_on_the_results": {"notes": ["Both edges belong to the majority spin.", "The structure was relaxed as a metal's, since r²SCAN+rVV10 leaves it no gap.", "The remaining notes are on the crystal's structure and ground state.", "The magnetic order is undecided, since the lowest states are too close to rank with confidence.", "r²SCAN puts europium's filled 4f states too high, which often closes a gap, and then makes its magnetic order unreliable. In that functional the crystal's electrons nearly fill whole bands, so the real one may well be a semiconductor.", "r²SCAN+rVV10 can choose the wrong magnetic order in a metal."]}, "run_times": {"this_property": ["Our DFT code, HSE06 single point with band energies, 2 runs (7 atoms, 5×5×5 k-mesh, spin-polarised): 47 s (bands at 10 k-points) and 63 s (bands at 5 k-points) on 16 vCPUs (Intel Xeon).", "Our DFT code, HSE06 single point with band energies (7 atoms, 5×5×5 k-mesh, bands at 10 k-points, spin-polarised): 45 s on 32 vCPUs (Intel Xeon).", "Our DFT code, PBEsol+U single point, 2 runs (7 atoms, 3×3×3 k-mesh, spin-polarised): 7 s each on 4 vCPUs (Intel Xeon).", "Our DFT code, PBEsol+U search for the lowest filling of the orbitals (7 atoms, 3×3×3 k-mesh, spin-polarised, light settings): 18 s on 4 vCPUs (Intel Xeon).", "Together these used 55 vCPU-minutes."]}}